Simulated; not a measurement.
{"formula": "RhGeTe4", "space_group": "C2/m", "property": "optical response and colour of a metal", "method": {"name": "r²SCAN+rVV10", "program": "dft", "known_error": "In our tests on 21 metals, its reflectance near 633 nm missed the measured one by 4 percentage points in the median, but by 19 to 28 in copper, TiN and AuAl₂, and in an earlier test by 38 in VN."}, "notes": ["The spectrum is that of independent particles, without local fields or spin–orbit coupling. The free electrons' damping isn't calculated, but taken as 0.1 eV. The transitions between bands are smeared by 0.1 eV, and their lifetimes, which would smooth peaks and dips, are left out.", "A reflectance is a flat surface's at normal incidence, and the colour is that of its mirror reflection in daylight. They and ε are means over polarisations. The film is free-standing and has that mean ε, and the sunlight is AM1.5G. The sphere is far smaller than the wavelength, and a value for a range is a mean over photon energy.", "Local fields would change ε most for light polarised perpendicular to its layers.", "The lowest plasmon is taken as the first energy at which ε₁ rises through zero with an ε₂ under 2, or under 5 if that zero is sharp. The strongest peak of energy loss can lie far higher. Over 8 eV ε₁ often grazes zero, so the plasmon can be many eV wide, and another zero could have counted. Its energy hasn't been tested against measurement."], "structure": {"cell": {"a": 13.031, "b": 4.027, "c": 6.912, "beta": 122.34}, "sites": [["Rh", "2a", 0, 0, 0], ["Ge", "2d", 0, 0.5, 0.5], ["Te", "4i", 0.1373, 0, 0.4536], ["Te", "4i", 0.3734, 0, 0.0258]], "relaxed_in": "r²SCAN+rVV10", "starting_structure": "a calculated one from the Alexandria database"}, "values": {"unscreened_plasma_energy_of_free_electrons_eV": 3.96, "least_unscreened_plasma_energy_over_polarisations_eV": 3.31, "polarisation_of_plasmon_and_onset": "in the direction in which the crystal conducts best", "lowest_plasmon_eV": 18.22, "interband_onset_eV": null, "reflectance_percent": {"450 nm": 61, "550 nm": 62, "633 nm": 61, "650 nm": 62}, "permittivity_at_633_nm": {"ε1": -3.8, "ε2": 26}, "interband_ε2": {"0.5 eV": 38, "0.75 eV": 39, "1 eV": 37, "1.25 eV": 42, "1.5 eV": 35, "2 eV": 26, "3 eV": 12, "5 eV": 5.9}, "plasmonic_quality_−ε1/ε2_at_633_nm": 0.15, "colour_CIELAB": {"L*": 83, "a*": 0, "b*": 1, "C*": 1}, "sunlight_absorbed_by_an_opaque_piece_percent": 38, "daylight_through_a_10_nm_film_percent": 18, "width_of_hyperbolic_range_eV": 0.0, "absorption_of_a_small_sphere_in_water_um2_per_um3": {"400 to 700 nm": 14, "700 to 1350 nm": 3.6}, "mean_interband_ε2_from_800_to_2500_nm": 38}, "ground_state": {"method": "r²SCAN+rVV10", "program": "dft", "energy_above_hull_meV_per_atom": 32, "magnetic_order": "none"}, "notes_on_the_results": {"notes": ["The free electrons' plasma energy is 3.96 eV (4.3 at 8° from a, 4.1 along b and 3.3 nearly perpendicular to the ab plane). The plasmon is given for light polarised in the direction in which the crystal conducts best. That polarisation's ε₁ first rises through zero at 0.64 eV, but with an ε₂ of 40 that is too damped to count as a plasmon. The lowest zero that is sharp, or has little loss, is the plasmon at 18.22 eV.", "Up to 8 eV, the mean ε₂ of the transitions between bands has a local peak of 42 at 1.2 eV. For light polarised in the direction in which the crystal conducts best, the ε₂ of the transitions between bands is already over 1 at 0.3 eV, the lowest energy that is looked at, so no onset is given. A clear window, in which it stays under 1 just above the plasmon, is looked for only where the plasmon lies under 5 eV.", "At 633 nm, by axis, ε is −10 + 23i at 8° from a, −6.9 + 28i along b and 5.4 + 27i nearly perpendicular to the ab plane. Depending on the polarisation, the reflectance runs from 57 to 64%, a contrast of 7 points.", "The absorption of a small sphere of it in water has no strong, clear peak between 0.5 and 5 eV, but rises to 88 μm² per μm³ by 5 eV. The sphere's plasmon needs ε₁ near −3.5 and a small ε₂.", "From 1.29 eV to 2.30 eV, ε₁ is negative for one polarisation and positive for another, and that is the widest of several such stretches. But to count as hyperbolic it has to be larger in size than ε₂ in both, and no such range is 0.05 eV wide. Within that stretch it comes nearest at 1.56 eV, where ε is −11 + 38i nearly perpendicular to the bc plane and 9.9 + 32i at 9° from c."]}, "run_times": {"this_property": ["r²SCAN+rVV10 single point with independent-particle optics (6 atoms, 384 k-points, 96-point k-mesh for the optics, 96 bands, k·p interpolation between the k-points): 79 s on 4 vCPUs (AMD EPYC)."]}}